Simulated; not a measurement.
{"formula": "ZrP2Se6", "space_group": "R3", "property": "piezoelectric response", "method": {"name": "r²SCAN+rVV10, from the Berry phases and stresses of strained cells, the Born charges and the vibrations at Γ, at 0 K, with the response to a field in r²SCAN", "program": "dft", "known_error": "In our tests of r²SCAN on three crystals like wurtzite, d₃₃ was 2 to 20% from the measured one, and a soft crystal's coefficients, or those whose electrons' and atoms' parts largely cancel, can be much further off."}, "notes": ["The coefficients are the independent ones of one domain, in Voigt's notation, with x along a and y in the plane of a and b. e is for a held strain, and d for a free crystal. Both change sign in the inverted crystal.", "The remaining notes are on the crystal's structure and ground state.", "The gap in r²SCAN+rVV10 is typically 20 to 30% too narrow, by our tests."], "caution": "Some of these results are doubtful; see the notes after them.", "structure": {"cell": {"a": 6.484, "c": 20.136}, "sites": [["Zr", "3a", 0, 0, 0], ["P", "3a", 0, 0, 0.2771], ["P", "3a", 0, 0, 0.387], ["Se", "9b", 0.0028, 0.3598, 0.752], ["Se", "9b", 0.0066, 0.6397, 0.5794]], "relaxed_in": "r²SCAN+rVV10", "starting_structure": "a calculated one from the Alexandria database"}, "values": {"largest_longitudinal_e_C_per_m2": 0.09, "largest_longitudinal_d_pC_per_N": 2.9, "largest_shear_d_pC_per_N": 5.8, "size_of_hydrostatic_d_pC_per_N": 0.3, "largest_longitudinal_g_mV_m_per_N": 26.9, "largest_thickness_coupling_k2_percent": 0.2, "largest_shear_thickness_coupling_k2_percent": 0.4, "largest_clamped_film_e31f_C_per_m2": 0.11, "largest_harvesting_figure_GPa": 0.12, "e_C_per_m2": {"e11": 0.01, "e14": 0.0, "e15": 0.02, "e22": 0.09, "e31": 0.01, "e33": -0.02}, "d_pC_per_N": {"d11": 0.1, "d14": -2.0, "d15": 2.1, "d22": 2.6, "d31": 0.1, "d33": -0.6}, "elastic_constants_GPa": {"C11": 52.3, "C12": 17.5, "C13": 2.3, "C33": 25.6, "C44": 7.9, "C14": -0.4, "C15": 2.6}}, "ground_state": {"method": "r²SCAN+rVV10", "program": "dft", "energy_above_hull_meV_per_atom": 0, "magnetic_order": "none"}, "notes_on_the_results": {"notes": ["The longitudinal e is largest in size along (x, y, z) = (−0.04, 0.99, 0.16), at +0.09 C/m². Of that, +0.14 comes from the electrons with the atoms held, and −0.05 from the atoms' shifts, to which the vibration at 439 cm⁻¹ (84% P and 15% Se, by kinetic energy) gives −0.13.", "A plate's most nearly longitudinal thickness vibration has a coupling k² of up to 0.2%, with the plate's normal along (x, y, z) = (0.00, 0.92, 0.39). Along it, the static permittivity with the cell held is 11.6, and the stiffness against stretching is 43 GPa. A shear thickness vibration's k² is up to 0.4%, with the normal along (x, y, z) = (−0.53, 0.83, 0.18). Its motion is along (x, y, z) = (0.85, 0.52, 0.09), with an e of 0.09 C/m² in size and a stiffness at zero field of 16.2 GPa. The static permittivity along that normal is 12.4.", "In a film that its substrate holds in the plane, the transverse coefficient e₃₁,f, which is the charge on its faces for a stretch in the plane, is up to 0.11 C/m² in size, with the film's normal along (x, y, z) = (0.00, −1.00, 0.02). With that normal, e₃₁,f is +0.11 C/m² for a stretch along (x, y, z) = (1.00, 0.00, −0.06), against 0.00 for one across that. Of the +0.11, +0.22 comes from the electrons with the atoms held, and −0.11 from the atoms' shifts, to which the vibration at 439 cm⁻¹ (84% P and 15% Se, by kinetic energy) gives −0.19. The harvesting figure e₃₁,f²/ε is up to 0.12 GPa, with the normal along (x, y, z) = (0.00, −1.00, 0.05), where the film's relative permittivity is 12.6.", "In size, the largest longitudinal d is 2.9 pC/N, along (x, y, z) = (0.00, 0.97, 0.23). The largest voltage coefficient g of a plate with electrodes on its faces, which is d over the free crystal's permittivity, both along its normal, is 26.9 mV m/N, along (x, y, z) = (0.00, 0.95, 0.32). The largest shear coefficient of any cut is 5.8 pC/N in size, with the field along (x, y, z) = (−0.52, 0.84, 0.13), and the shear in a plane that contains the field. The hydrostatic coefficient, which is the polarisation that an equal pressure on all sides gives, is 0.3 pC/N in size. For a field along the polar axis, in whichever sense gives the larger result, the least of the three principal strain coefficients is −0.1 pC/N. That is no further from zero than its error of 0.8 pC/N, so its sign isn't settled.", "No total e here reaches 0.1 C/m², and two programs' values can differ by 0.02 C/m², so e and the figures that follow from it are rough."]}, "run_times": {"this_property": ["r²SCAN+rVV10 finite-difference Γ-point phonons with their ground state (9 atoms, 81 k-points): 5.0 min on 4 vCPUs (Intel Xeon 6975P-C).", "r²SCAN DFPT permittivity and Born charges with their ground state (9 atoms, 81 k-points, further k-points of its own for the field's response): 52 s on 4 vCPUs (Intel Xeon Platinum 8259CL).", "r²SCAN+rVV10 single point with Berry-phase polarisation (9 atoms, 5×5×5 k-mesh): 54 s on 4 vCPUs (AMD EPYC).", "r²SCAN+rVV10 single point with Berry-phase polarisation, 4 runs (9 atoms, 5×5×5 k-mesh): 35 to 66 s each on 16 vCPUs, summing to 3.0 min.", "Together these used 75 vCPU-minutes."]}}